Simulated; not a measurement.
{"formula": "MgTaCo2", "space_group": "P4/mmm", "property": "optical response and colour of a metal", "method": {"name": "r²SCAN", "program": "dft", "known_error": "In our tests on 21 metals, its reflectance near 633 nm missed the measured one by 4 percentage points in the median, but by 19 to 28 in copper, TiN and AuAl₂, and in an earlier test by 38 in VN."}, "notes": ["The spectrum is that of independent particles, without local fields or spin–orbit coupling. The free electrons' damping isn't calculated, but taken as 0.1 eV. The transitions between bands are smeared by 0.1 eV, and their lifetimes, which would smooth peaks and dips, are left out.", "A reflectance is a flat surface's at normal incidence, and the colour is that of its mirror reflection in daylight. They and ε are means over polarisations. The film is free-standing and has that mean ε, and the sunlight is AM1.5G. The sphere is far smaller than the wavelength, and a value for a range is a mean over photon energy. The dip is the lowest clear local minimum from 390 to 750 nm, and its place is only rough.", "These are the figures of the magnetic order that is given, and can change much with that order. The plasma energy and colour can be far off if the moments are false.", "The lowest plasmon is taken as the first energy at which ε₁ rises through zero with an ε₂ under 2, or under 5 if that zero is sharp. The strongest peak of energy loss can lie far higher. Over 8 eV ε₁ often grazes zero, so the plasmon can be many eV wide, and another zero could have counted. Its energy hasn't been tested against measurement.", "The remaining notes are on the crystal's structure and ground state.", "r²SCAN puts the magnetic metals Cr, Fe and Co too low in energy beside many of their compounds, so one that has been made can seem unstable, most of all where that element is among its competing phases.", "r²SCAN can give a metal moments that are too large, or that the real one lacks, and can choose the wrong order."], "structure": {"cell": {"a": 3.046, "c": 6.278}, "sites": [["Mg", "1a", 0, 0, 0], ["Ta", "1b", 0, 0, 0.5], ["Co", "2h", 0.5, 0.5, 0.2788]], "relaxed_in": "r²SCAN", "starting_structure": "a calculated one from the Alexandria database"}, "values": {"unscreened_plasma_energy_of_free_electrons_eV": 3.47, "least_unscreened_plasma_energy_over_polarisations_eV": 1.96, "polarisation_of_plasmon_and_onset": "across c", "lowest_plasmon_eV": 17.43, "interband_onset_eV": null, "reflectance_percent": {"450 nm": 45, "550 nm": 50, "633 nm": 50, "650 nm": 50}, "permittivity_at_633_nm": {"ε1": 12, "ε2": 22}, "dip_in_reflectance": {"wavelength_nm": 460, "reflectance_percent": 45}, "interband_ε2": {"0.5 eV": 9.2, "0.75 eV": 24, "1 eV": 25, "1.25 eV": 20, "1.5 eV": 16, "2 eV": 22, "3 eV": 22, "5 eV": 12}, "colour_CIELAB": {"L*": 76, "a*": -1, "b*": 4, "C*": 4}, "sunlight_absorbed_by_an_opaque_piece_percent": 49, "daylight_through_a_10_nm_film_percent": 21, "width_of_hyperbolic_range_eV": 0.09, "absorption_of_a_small_sphere_in_water_um2_per_um3": {"400 to 700 nm": 11, "700 to 1350 nm": 5.1}, "mean_interband_ε2_from_800_to_2500_nm": 20}, "ground_state": {"method": "r²SCAN", "program": "dft", "energy_above_hull_meV_per_atom": 7, "magnetic_order": "antiferromagnetic"}, "notes_on_the_results": {"notes": ["The free electrons' plasma energy is 3.47 eV (4.0 across c and 2.0 along c). The plasmon is given for light polarised across c, where the crystal conducts best. That polarisation's ε₁ first rises through zero at 0.74 eV, but with an ε₂ of 20 that is too damped to count as a plasmon. The lowest zero that is sharp, or has little loss, is the plasmon at 17.43 eV.", "Up to 8 eV, the mean ε₂ of the transitions between bands has local peaks of 26 at 0.9 eV, 23 at 2.0 eV and 22 at 3.0 eV. For light polarised across c, the ε₂ of the transitions between bands is already over 1 at 0.3 eV, the lowest energy that is looked at, so no onset is given. A clear window, in which it stays under 1 just above the plasmon, is looked for only where the plasmon lies under 5 eV.", "At 633 nm, depending on the polarisation, it reflects 49% across c and 52% along c, a contrast of 2 points by the unrounded values.", "The absorption of a small sphere of it in water has no strong, clear peak between 0.5 and 5 eV, but rises to 44 μm² per μm³ by 5 eV. The sphere's plasmon needs ε₁ near −3.5 and a small ε₂.", "From 0.51 eV to 0.60 eV the crystal is hyperbolic: ε₁ is negative for one polarisation and positive for another, and in both larger in size than ε₂. The loss matters least at 0.58 eV, where ε is −21 + 15i across c and 29 + 22i along c. Its lower end is set by the positive ε₁, and just beyond it ε is 19 + 20i along c. Its upper end is set by the negative ε₁, and just beyond it ε is −15 + 16i across c."]}, "run_times": {"this_property": ["r²SCAN single point with independent-particle optics (8 atoms, 768 k-points, 192-point k-mesh for the optics, 125 bands, k·p interpolation between the k-points, spin-polarised): 2.3 min on 4 vCPUs (AMD EPYC)."]}}